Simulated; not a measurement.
{"material": "Pm-3m Pd₃Sn(100) on Pnma NiGe(001)", "family": "joints between two conductors", "design": {"substrate": "NiGe", "film": "Pd3Sn", "fit": 1}, "method": "One abrupt interface between two stoichiometric slabs in vacuum, at 0 K, with the film strained to the substrate. Indices are on the axes of each space group's standard setting. Each crystal was relaxed beforehand in r²SCAN+rVV10 in VASP. The learned potential PET-MAD ranked its faces and endings, and with D3 chose the arrangement, and but for magnetic metals and some other magnets set the film's thinning and inner displacements and each slab's far face, which DFT holds as they are. r²SCAN+rVV10 in our DFT code (PAW, 480 eV, dipole correction) relaxed up to 6 Å on each side of the interface, and the same atoms of each slab alone, for up to three pairs of endings. The values are those of the pair with the highest work of separation less the cost of its two cuts, which is the potential's less what the bare slabs gain in DFT.", "check_against_measurements": {"summary": "The works were compared with published values for 30 pairs. The 6 pairs of solid elements, whose values rest on estimated surface energies, were 0.27 J/m² off (root mean square), but the 24 of a metal on a carbide, nitride or boride, mostly measured as liquid drops and then raised by 28% (the median by which the solid metals' calculated surface energies exceed their liquids' measured surface tensions), were 1.3 J/m² too high on average, and their differences hardly beat predicting none (1.15 against 1.26 J/m²). The work functions of 41 faces, nearly all of elements, were 0.31 eV off, and 0.11 eV too low on average. Works between other compounds, and the distance, are unchecked. About a fifth of the library was added after this comparison: most of its magnets, ordered alloys and semimetals, every crystal of over 24 atoms, and those with Pr, Nd or a noble gas.", "properties": {"work of separation": {"bar": "missed, with an error in a change of 1.18 J/m², against a bar of 0.45 and 1.44 for predicting no change", "least_change_taken_as_resolved": "1.45 J/m²"}, "contact potential": {"bar": "missed, with an error in a change of 0.41 eV, against a bar of 0.30 and 0.82 for predicting no change", "least_change_taken_as_resolved": "0.45 eV"}}}, "warnings": ["Nothing tests how far the two crystals would react in time, or whether this interface could be grown. Other faces, endings or oxygen contents can give very different values."], "caution": "Some of these results are doubtful; see the notes after them.", "substrate": {"formula": "NiGe", "space_group": "Pnma", "lattice_lengths_A": [5.315, 3.426, 5.777], "face": "(001)", "cells_in_the_ending": 1, "outer_planes_before_relaxing": "Ge, Ni at 0.6 Å, Ni at 1.3 Å, Ge at 1.9 Å", "on_the_relaxed_bare_face": "each element's outermost atom lies at a depth of 0.0 Å for Ge and 0.8 Å for Ni", "bare_work_function_eV": 4.57}, "film": {"formula": "Pd3Sn", "space_group": "Pm-3m", "lattice_lengths_A": [3.993, 3.993, 3.993], "face": "(100)", "cells_in_the_ending": 1, "outer_planes_before_relaxing": "Pd₂, PdSn at 2.0 Å", "on_the_relaxed_bare_face": "each element's outermost atom lies at a depth of 0.0 Å for Pd and 1.9 Å for Sn", "note": "The lattice lengths are the unstrained crystal's, and the bare levels the strained film's.", "bare_work_function_eV": 4.99}, "fit": "6 cells of Pd₃Sn(100) on 5 of NiGe(001), with [012] along [120], in 91.0 Å² and 152 atoms; the film is strained by −0.8% and −4.1% in the plane and +2.8% along its normal", "values": {"work_of_separation_J_per_m2": 3.28, "shortest_distance_across_A": 2.35, "contact_potential_eV": 0.42}, "standard_errors": {}, "definitions": {"work_of_separation_J_per_m2": "The energy to part the interface into two relaxed slabs, with the film still strained.", "shortest_distance_across_A": "The shortest distance between an atom of the substrate and one of the film.", "contact_potential_eV": "The film's work function less the substrate's, on the bare faces that join."}, "search": ["the learned potential PET-MAD, with D3's dispersion, relaxed 32 placings of 2 pairs of endings, and has a work of separation of 3.40 J/m² for this one", "NiGe ends, before relaxing and in one cell of its face, in Ge, Ni at 0.6 Å, Ni at 1.3 Å, Ge at 1.9 Å", "Pd₃Sn ends, before relaxing and in one cell of its face, in Pd₂, PdSn at 2.0 Å"], "other_endings": ["in the same DFT with Pd₃Sn ending in PdSn, Pd₂ at 2.0 Å, which ranks 1.30 J/m² behind: contact potential −0.38 eV and work of separation 1.97 J/m², with a bare work function of 4.19 eV for Pd₃Sn and Pd–Ge nearest across (its joined cell's furthest atom, of Pd, moved 1.06 Å; less sure, for the start of a reaction or of mixing)"], "bonding": "shortest distance across 2.35 Å (Pd–Ge, the film's atom first); contacts within 1.17 times their covalent radii and 0.7 Å of both atoms' shortest: Pd–Ge 19.8 per nm² at 2.35–2.97 Å, Pd–Ni 22.0 per nm² at 2.61–3.03 Å", "structure": {"cell_A": [[-6.851, 5.315, 0.0], [-3.426, -10.63, 0.0], [0.0, 0.0, 35.84]], "symbols": "Ge Ni Ni Ge Ge Ni Ni Ge Ge Ni Ni Ge Ge Ni Ni Ge Ge Ni Ni Ge Ge Ni Ni Ge Ge Ni Ni Ge Ge Ni Ni Ge Ge Ni Ni Ge Ge Ni Ni Ge Ge Ni Ni Ge Ge Ni Ni Ge Ge Ni Ni Ge Ge Ni Ni Ge Ge Ni Ni Ge Ge Ni Ni Ge Ge Ni Ni Ge Ge Ni Ni Ge Ge Ni Ni Ge Ge Ni Ni Ge Pd Sn Pd Pd Pd Sn Pd Pd Pd Sn Pd Pd Pd Sn Pd Pd Pd Sn Pd Pd Pd Sn Pd Pd Pd Sn Pd Pd Pd Sn Pd Pd Pd Sn Pd Pd Pd Sn Pd Pd Pd Sn Pd Pd Pd Sn Pd Pd Pd Sn Pd Pd Pd Sn Pd Pd Pd Sn Pd Pd Pd Sn Pd Pd Pd Sn Pd Pd Pd Sn Pd Pd", "substrate_atoms": 80, "positions_from_the_learned_potential_A": [[-5.99, -3.7, 6.79], [-4.28, -5.19, 7.34], [-4.28, -2.6, 7.92], [-5.99, -1.03, 8.44], [-4.28, -4.26, 9.55], [-5.99, -2.67, 10.12], [-5.99, -0.03, 10.77], [-4.28, -1.64, 11.4], [-5.97, -3.7, 12.4], [-4.24, -5.29, 13.03], [-4.3, -2.65, 13.72], [-6.02, -1.0, 14.28], [-4.29, -4.21, 15.46], [-6.12, -2.64, 15.89], [-5.99, 0.05, 16.5], [-4.37, -1.63, 17.03], [-5.99, 1.62, 6.79], [-4.28, 0.12, 7.34], [-4.28, 2.71, 7.92], [-5.99, 4.29, 8.44], [-4.28, 1.05, 9.55], [-5.99, 2.65, 10.12], [-9.42, -5.35, 10.77], [-7.71, -6.95, 11.4], [-6.03, 1.64, 12.4], [-4.31, 0.04, 13.0], [-4.26, 2.72, 13.59], [-6.0, 4.23, 14.33], [-4.46, 1.16, 15.24], [-6.35, 2.65, 16.06], [-9.22, -5.34, 16.52], [-7.72, -7.14, 16.91], [-2.56, -3.7, 6.79], [-7.71, 0.12, 7.34], [-0.85, -2.6, 7.92], [-2.57, -1.03, 8.44], [-7.7, 1.05, 9.55], [-2.57, -2.67, 10.12], [-2.57, -0.03, 10.77], [-0.86, -1.64, 11.4], [-2.59, -3.67, 12.39], [-7.75, 0.04, 13.03], [-0.91, -2.63, 13.7], [-2.6, -1.0, 14.3], [-7.83, 0.97, 15.36], [-2.42, -2.6, 16.01], [-2.83, 0.07, 16.46], [-0.94, -1.09, 17.1], [-2.56, 1.62, 6.79], [-0.85, 0.12, 7.34], [-4.28, -7.92, 7.92], [-5.99, -6.34, 8.44], [-4.28, -9.58, 9.55], [-5.99, -7.98, 10.12], [-5.99, -5.35, 10.77], [-4.28, -6.95, 11.4], [-2.55, 1.61, 12.4], [-0.84, 0.02, 13.05], [-4.25, -7.97, 13.64], [-5.94, -6.33, 14.28], [-4.19, -9.61, 15.34], [-6.0, -8.1, 15.72], [-5.93, -5.45, 16.64], [-4.23, -7.35, 16.98], [-9.42, -3.7, 6.79], [-7.71, -5.19, 7.34], [-7.7, -2.6, 7.92], [-2.57, -6.34, 8.44], [-7.7, -4.26, 9.55], [-9.42, -2.67, 10.12], [-2.57, -5.35, 10.77], [-7.71, -1.64, 11.4], [-9.4, -3.69, 12.39], [-7.71, -5.3, 13.03], [-7.68, -2.65, 13.65], [-2.55, -6.37, 14.32], [-7.56, -4.37, 15.27], [-9.14, -2.74, 15.9], [-2.7, -5.51, 16.56], [-7.61, -1.54, 17.33], [-5.78, 3.78, 29.05], [-6.64, -7.74, 29.01], [-7.5, -5.97, 27.02], [-4.92, 2.01, 27.02], [-5.78, 3.78, 24.98], [-6.64, -7.74, 24.95], [-7.52, -6.0, 22.9], [-4.93, 1.98, 22.94], [-5.79, 3.61, 20.85], [-6.62, -7.71, 20.72], [-7.52, -5.91, 18.92], [-4.84, 1.78, 18.54], [-7.49, -1.54, 29.05], [-4.92, -2.43, 29.01], [-5.78, -0.65, 27.02], [-6.64, -3.31, 27.02], [-7.5, -1.54, 24.98], [-4.93, -2.43, 24.95], [-5.78, -0.68, 22.87], [-6.66, -3.31, 23.01], [-7.49, -1.72, 20.87], [-4.86, -2.45, 20.77], [-5.74, -0.75, 18.95], [-6.55, -3.43, 18.59], [-2.35, -3.31, 29.05], [-6.64, 1.12, 29.01], [-7.5, 2.89, 27.02], [-8.35, 0.23, 27.02], [-2.36, -3.31, 24.98], [-6.64, 1.12, 24.95], [-7.5, 2.87, 22.94], [-8.33, 0.23, 22.9], [-2.36, -3.27, 20.81], [-6.62, 1.04, 20.87], [-7.42, 2.5, 18.72], [-8.49, 0.08, 18.95], [-4.07, 0.23, 29.05], [-1.5, -0.66, 29.01], [-2.36, 1.12, 27.02], [-3.21, -1.54, 27.02], [-4.07, 0.23, 24.98], [-1.5, -0.65, 24.95], [-2.35, 1.15, 22.94], [-3.22, -1.53, 22.91], [-4.0, 0.34, 20.86], [-1.46, -0.64, 21.04], [-5.54, -8.96, 18.43], [-2.82, -1.15, 18.85], [-4.07, -8.63, 29.05], [-8.35, -4.2, 29.01], [-9.21, -2.43, 27.02], [-10.06, -5.08, 27.02], [-4.07, -8.63, 24.98], [-8.35, -4.2, 24.95], [-9.23, -2.43, 22.94], [-10.05, -5.08, 22.92], [-4.12, -8.57, 20.87], [-8.42, -4.22, 20.85], [-9.33, -2.66, 18.69], [-10.23, -5.23, 18.98], [-5.78, -5.08, 29.05], [-3.21, -5.97, 29.01], [-4.07, -4.2, 27.02], [-4.92, -6.85, 27.02], [-5.78, -5.08, 24.98], [-3.21, -5.97, 24.95], [-4.05, -4.17, 22.93], [-4.95, -6.83, 22.91], [-5.85, -4.91, 20.98], [-3.17, -5.95, 20.99], [-3.84, -3.74, 18.22], [-4.78, -6.25, 18.98]], "relaxed_positions_A": [[-5.99, -3.7, 6.79], [-4.28, -5.19, 7.34], [-4.28, -2.6, 7.92], [-5.99, -1.03, 8.44], [-4.28, -4.26, 9.55], [-5.99, -2.67, 10.12], [-5.99, -0.03, 10.77], [-4.28, -1.64, 11.4], [-5.95, -3.68, 12.39], [-4.25, -5.29, 13.03], [-4.28, -2.64, 13.71], [-6.0, -0.98, 14.28], [-4.28, -4.22, 15.47], [-6.05, -2.6, 15.92], [-6.06, 0.05, 16.47], [-4.34, -1.48, 17.09], [-5.99, 1.62, 6.79], [-4.28, 0.12, 7.34], [-4.28, 2.71, 7.92], [-5.99, 4.29, 8.44], [-4.28, 1.05, 9.55], [-5.99, 2.65, 10.12], [-9.42, -5.35, 10.77], [-7.71, -6.95, 11.4], [-5.99, 1.65, 12.39], [-4.27, 0.04, 12.99], [-4.26, 2.69, 13.65], [-5.95, 4.32, 14.31], [-4.33, 1.05, 15.29], [-6.08, 2.65, 15.87], [-9.2, -5.31, 16.6], [-7.63, -7.17, 17.0], [-2.56, -3.7, 6.79], [-7.71, 0.12, 7.34], [-0.85, -2.6, 7.92], [-2.57, -1.03, 8.44], [-7.7, 1.05, 9.55], [-2.57, -2.67, 10.12], [-2.57, -0.03, 10.77], [-0.86, -1.64, 11.4], [-2.58, -3.66, 12.39], [-7.71, 0.04, 13.0], [-0.86, -2.6, 13.66], [-2.56, -1.0, 14.27], [-7.79, 1.06, 15.3], [-2.51, -2.58, 15.94], [-2.58, 0.01, 16.42], [-0.78, -1.33, 17.14], [-2.56, 1.62, 6.79], [-0.85, 0.12, 7.34], [-4.28, -7.92, 7.92], [-5.99, -6.34, 8.44], [-4.28, -9.58, 9.55], [-5.99, -7.98, 10.12], [-5.99, -5.35, 10.77], [-4.28, -6.95, 11.4], [-2.53, 1.65, 12.4], [-0.82, 0.04, 13.03], [-4.21, -7.96, 13.66], [-5.92, -6.32, 14.32], [-4.12, -9.6, 15.35], [-5.94, -8.1, 15.74], [-5.94, -5.44, 16.67], [-4.2, -7.27, 17.03], [-9.42, -3.7, 6.79], [-7.71, -5.19, 7.34], [-7.7, -2.6, 7.92], [-2.57, -6.34, 8.44], [-7.7, -4.26, 9.55], [-9.42, -2.67, 10.12], [-2.57, -5.35, 10.77], [-7.71, -1.64, 11.4], [-9.37, -3.68, 12.39], [-7.65, -5.29, 13.02], [-7.66, -2.64, 13.67], [-2.53, -6.32, 14.31], [-7.54, -4.34, 15.3], [-9.18, -2.71, 15.86], [-2.57, -5.43, 16.53], [-7.65, -1.61, 17.36], [-5.88, 3.74, 29.1], [-6.74, -7.78, 29.06], [-7.59, -6.01, 27.07], [-5.02, 1.97, 27.07], [-5.88, 3.74, 25.03], [-6.74, -7.78, 25.0], [-7.62, -6.04, 22.94], [-5.03, 1.94, 22.97], [-5.9, 3.56, 20.9], [-6.71, -7.73, 20.76], [-7.63, -5.89, 18.99], [-5.03, 1.88, 18.66], [-7.59, -1.58, 29.1], [-5.02, -2.46, 29.06], [-5.88, -0.69, 27.07], [-6.74, -3.35, 27.07], [-7.6, -1.58, 25.03], [-5.03, -2.46, 25.0], [-5.86, -0.7, 22.87], [-6.74, -3.34, 23.08], [-7.55, -1.78, 20.94], [-4.92, -2.48, 20.76], [-5.88, -0.75, 18.95], [-6.54, -3.46, 18.59], [-2.45, -3.35, 29.1], [-6.74, 1.08, 29.06], [-7.59, 2.85, 27.07], [-8.45, 0.2, 27.07], [-2.46, -3.35, 25.03], [-6.74, 1.08, 25.0], [-7.6, 2.83, 22.98], [-8.4, 0.2, 22.93], [-2.41, -3.34, 20.75], [-6.76, 1.02, 20.81], [-7.65, 1.75, 17.91], [-8.82, -0.25, 19.07], [-4.17, 0.2, 29.1], [-1.6, -0.69, 29.06], [-2.46, 1.08, 27.07], [-3.31, -1.58, 27.07], [-4.17, 0.2, 25.03], [-1.6, -0.69, 25.0], [-2.46, 1.1, 22.98], [-3.33, -1.58, 22.93], [-4.08, 0.3, 20.82], [-1.58, -0.68, 21.13], [-5.65, -8.9, 18.4], [-2.68, -1.26, 18.82], [-4.17, -8.66, 29.1], [-8.45, -4.24, 29.06], [-9.31, -2.46, 27.07], [-10.16, -5.12, 27.07], [-4.17, -8.66, 25.03], [-8.45, -4.23, 25.0], [-9.32, -2.47, 23.0], [-10.14, -5.11, 22.97], [-4.22, -8.61, 20.87], [-8.54, -4.25, 20.92], [-9.34, -2.94, 18.58], [-10.41, -5.34, 19.03], [-5.88, -5.12, 29.1], [-3.31, -6.01, 29.06], [-4.17, -4.23, 27.07], [-5.02, -6.89, 27.07], [-5.88, -5.12, 25.03], [-3.31, -6.01, 25.0], [-4.14, -4.19, 22.97], [-5.08, -6.88, 22.98], [-5.95, -4.91, 21.03], [-3.35, -6.01, 21.18], [-3.9, -3.74, 18.11], [-4.84, -6.24, 19.04]], "largest_force_eV_per_A": 0.037}, "notes_on_the_results": {"warnings": ["The joined cell has rearranged, moving an atom of Pd in Pd₃Sn by 1.5 Å, and another search could end elsewhere."]}, "run_times": ["structure search with the learned potential PET-MAD and D3 (152 atoms): 246 s on 16 vCPUs (AMD EPYC).", "r²SCAN+rVV10 relaxation of a slab in our DFT code, 5 runs (72 to 152 atoms): 60 to 743 s each on 16 vCPUs (AMD EPYC).", "r²SCAN+rVV10 single point of a slab in our DFT code, 2 runs (152 atoms): 247 to 455 s each on 60 vCPUs (AMD EPYC, Intel Xeon).", "r²SCAN+rVV10 single point of a slab in our DFT code, 3 runs (72 to 80 atoms): 83 to 149 s each on 16 vCPUs (AMD EPYC)."]}